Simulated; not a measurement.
{"formula": "KVO(PO4)", "space_group": "P2_12_12_1", "property": "infrared spectrum", "method": {"name": "r²SCAN+U (U = 1 eV on V), from the harmonic vibrations at Γ and the Born charges, with those charges from Berry phases, and with the electronic permittivity in HSE06", "program": "dft", "known_error": "In our tests of r²SCAN on 200 measured infrared and Raman lines of 41 crystals, half of the frequencies were within 1.6% and nine in ten within 7%, soft ones worst, but no intensity was compared with a measurement; none of those tests was on a magnet."}, "notes": ["In our tests HSE06's electronic permittivity was 5% below the measured one in MnO, and 7 to 25% below PBEsol+U's in four oxides.", "By symmetry, the optical modes are 24A, seen in Raman spectra alone; and 23B1 + 23B2 + 23B3, seen in both Raman and infrared spectra.", "Only a few kinds of bond are examined in naming a mode's motion, so it may also stretch others.", "The lines are at their harmonic, transverse frequencies. Stability away from Γ wasn't calculated. Intensities are areas, averaged over directions and for a mole of the formula as it's written. A relative one has the largest as 100, and is null where symmetry forbids the line. Brackets give the direction of the field that is absorbed. Only the main shares of the kinetic energy are given.", "The remaining notes are on the crystal's structure and ground state.", "r²SCAN+U can choose the wrong magnetic order, or give one to a crystal that really has none.", "A U can give moments to a compound with one d electron that really has none, as it does the metal SrVO₃, and VO₂, whose ions really pair."], "caution": "Some of these results are doubtful; see the notes after them.", "values": {"infrared_active_lines": 69, "strongest_line_cm-1": 1044, "its_intensity_km_per_mol": 877, "total_intensity_km_per_mol": 4821, "highest_polar_longitudinal_frequency_cm-1": 1172, "lines": [{"frequency_cm-1": 72, "symmetry": "A", "relative_intensity": null, "raman_active": true, "kinetic_energy": "O 59%, V 22%"}, {"frequency_cm-1": 83, "symmetry": "B2 (∥ b)", "relative_intensity": 1, "raman_active": true, "kinetic_energy": "O 48%, K 32%, V 17%"}, {"frequency_cm-1": 85, "symmetry": "B3 (∥ a)", "relative_intensity": 0, "raman_active": true, "kinetic_energy": "O 51%, K 26%, V 17%"}, {"frequency_cm-1": 91, "symmetry": "A", "relative_intensity": null, "raman_active": true, "kinetic_energy": "O 43%, K 33%, V 19%"}, {"frequency_cm-1": 96, "symmetry": "B2 (∥ b)", "relative_intensity": 1, "raman_active": true, "kinetic_energy": "O 63%, K 20%"}, {"frequency_cm-1": 97, "symmetry": "A", "relative_intensity": null, "raman_active": true, "kinetic_energy": "K 72%, O 19%"}, {"frequency_cm-1": 98, "symmetry": "B1 (∥ c)", "relative_intensity": 0, "raman_active": true, "kinetic_energy": "O 61%, V 24%"}, {"frequency_cm-1": 101, "symmetry": "A", "relative_intensity": null, "raman_active": true, "kinetic_energy": "O 66%, P 21%"}, {"frequency_cm-1": 107, "symmetry": "B1 (∥ c)", "relative_intensity": 1, "raman_active": true, "kinetic_energy": "K 70%, O 19%"}, {"frequency_cm-1": 112, "symmetry": "B3 (∥ a)", "relative_intensity": 0, "raman_active": true, "kinetic_energy": "O 52%, K 40%"}, {"frequency_cm-1": 118, "symmetry": "B1 (∥ c)", "relative_intensity": 3, "raman_active": true, "kinetic_energy": "O 49%, K 31%, V 20%"}, {"frequency_cm-1": 118, "symmetry": "B2 (∥ b)", "relative_intensity": 0, "raman_active": true, "kinetic_energy": "K 79%, O 15%"}, {"frequency_cm-1": 121, "symmetry": "B3 (∥ a)", "relative_intensity": 0, "raman_active": true, "kinetic_energy": "K 66%, O 24%"}, {"frequency_cm-1": 123, "symmetry": "A", "relative_intensity": null, "raman_active": true, "kinetic_energy": "K 84%"}, {"frequency_cm-1": 132, "symmetry": "B1 (∥ c)", "relative_intensity": 0, "raman_active": true, "kinetic_energy": "K 59%, O 25%"}, {"frequency_cm-1": 133, "symmetry": "B2 (∥ b)", "relative_intensity": 2, "raman_active": true, "kinetic_energy": "K 65%, O 20%"}, {"frequency_cm-1": 134, "symmetry": "B3 (∥ a)", "relative_intensity": 0, "raman_active": true, "kinetic_energy": "O 50%, K 33%"}, {"frequency_cm-1": 142, "symmetry": "B2 (∥ b)", "relative_intensity": 0, "raman_active": true, "kinetic_energy": "O 49%, K 42%"}, {"frequency_cm-1": 147, "symmetry": "A", "relative_intensity": null, "raman_active": true, "kinetic_energy": "K 86%"}, {"frequency_cm-1": 148, "symmetry": "B1 (∥ c)", "relative_intensity": 0, "raman_active": true, "kinetic_energy": "K 63%, O 28%"}, {"frequency_cm-1": 149, "symmetry": "A", "relative_intensity": null, "raman_active": true, "kinetic_energy": "O 62%, V 28%"}, {"frequency_cm-1": 152, "symmetry": "B1 (∥ c)", "relative_intensity": 1, "raman_active": true, "kinetic_energy": "O 61%, K 20%, P 16%"}, {"frequency_cm-1": 162, "symmetry": "B2 (∥ b)", "relative_intensity": 0, "raman_active": true, "kinetic_energy": "O 68%, V 18%"}, {"frequency_cm-1": 164, "symmetry": "B3 (∥ a)", "relative_intensity": 2, "raman_active": true, "kinetic_energy": "O 42%, K 41%"}, {"frequency_cm-1": 171, "symmetry": "B3 (∥ a)", "relative_intensity": 4, "raman_active": true, "kinetic_energy": "K 62%, O 25%"}, {"frequency_cm-1": 186, "symmetry": "B3 (∥ a)", "relative_intensity": 0, "raman_active": true, "kinetic_energy": "O 74%, V 18%"}, {"frequency_cm-1": 187, "symmetry": "B2 (∥ b)", "relative_intensity": 0, "raman_active": true, "kinetic_energy": "O 48%, K 28%, P 19%"}, {"frequency_cm-1": 189, "symmetry": "A", "relative_intensity": null, "raman_active": true, "kinetic_energy": "O 91%"}, {"frequency_cm-1": 192, "symmetry": "B1 (∥ c)", "relative_intensity": 0, "raman_active": true, "kinetic_energy": "O 74%"}, {"frequency_cm-1": 200, "symmetry": "B1 (∥ c)", "relative_intensity": 0, "raman_active": true, "kinetic_energy": "O 67%, P 16%"}, {"frequency_cm-1": 221, "symmetry": "B3 (∥ a)", "relative_intensity": 0, "raman_active": true, "kinetic_energy": "O 83%"}, {"frequency_cm-1": 226, "symmetry": "A", "relative_intensity": null, "raman_active": true, "kinetic_energy": "O 70%"}, {"frequency_cm-1": 234, "symmetry": "B2 (∥ b)", "relative_intensity": 0, "raman_active": true, "kinetic_energy": "O 85%"}, {"frequency_cm-1": 243, "symmetry": "A", "relative_intensity": null, "raman_active": true, "kinetic_energy": "O 77%, V 15%"}, {"frequency_cm-1": 244, "symmetry": "B2 (∥ b)", "relative_intensity": 0, "raman_active": true, "kinetic_energy": "O 68%, V 19%"}, {"frequency_cm-1": 249, "symmetry": "B3 (∥ a)", "relative_intensity": 0, "raman_active": true, "kinetic_energy": "O 88%"}, {"frequency_cm-1": 256, "symmetry": "B3 (∥ a)", "relative_intensity": 0, "raman_active": true, "kinetic_energy": "O 64%, V 21%"}, {"frequency_cm-1": 257, "symmetry": "B1 (∥ c)", "relative_intensity": 0, "raman_active": true, "kinetic_energy": "O 83%"}, {"frequency_cm-1": 260, "symmetry": "B1 (∥ c)", "relative_intensity": 0, "raman_active": true, "kinetic_energy": "O 77%, V 17%"}, {"frequency_cm-1": 285, "symmetry": "A", "relative_intensity": null, "raman_active": true, "kinetic_energy": "O 60%, V 31%"}, {"frequency_cm-1": 290, "symmetry": "B2 (∥ b)", "relative_intensity": 0, "raman_active": true, "kinetic_energy": "O 78%"}, {"frequency_cm-1": 291, "symmetry": "A", "relative_intensity": null, "raman_active": true, "kinetic_energy": "O 75%, P 21%"}, {"frequency_cm-1": 314, "symmetry": "B2 (∥ b)", "relative_intensity": 3, "raman_active": true, "kinetic_energy": "O 63%, V 27%"}, {"frequency_cm-1": 340, "symmetry": "B1 (∥ c)", "relative_intensity": 2, "raman_active": true, "kinetic_energy": "O 84%"}, {"frequency_cm-1": 344, "symmetry": "B2 (∥ b)", "relative_intensity": 3, "raman_active": true, "kinetic_energy": "O 86%"}, {"frequency_cm-1": 344, "symmetry": "B3 (∥ a)", "relative_intensity": 0, "raman_active": true, "kinetic_energy": "O 73%"}, {"frequency_cm-1": 349, "symmetry": "B1 (∥ c)", "relative_intensity": 0, "raman_active": true, "kinetic_energy": "O 64%, V 22%"}, {"frequency_cm-1": 352, "symmetry": "A", "relative_intensity": null, "raman_active": true, "kinetic_energy": "O 65%, V 33%"}, {"frequency_cm-1": 371, "symmetry": "B3 (∥ a)", "relative_intensity": 9, "raman_active": true, "kinetic_energy": "O 56%, V 34%"}, {"frequency_cm-1": 384, "symmetry": "B3 (∥ a)", "relative_intensity": 0, "raman_active": true, "kinetic_energy": "O 86%"}, {"frequency_cm-1": 393, "symmetry": "A", "relative_intensity": null, "raman_active": true, "kinetic_energy": "O 80%, V 16%"}, {"frequency_cm-1": 395, "symmetry": "B2 (∥ b)", "relative_intensity": 9, "raman_active": true, "kinetic_energy": "O 61%, V 32%"}, {"frequency_cm-1": 406, "symmetry": "B1 (∥ c)", "relative_intensity": 21, "raman_active": true, "kinetic_energy": "O 65%, V 35%"}, {"frequency_cm-1": 413, "symmetry": "B1 (∥ c)", "relative_intensity": 3, "raman_active": true, "kinetic_energy": "O 46%, V 44%"}, {"frequency_cm-1": 425, "symmetry": "B3 (∥ a)", "relative_intensity": 0, "raman_active": true, "kinetic_energy": "V 60%, O 32%"}, {"frequency_cm-1": 428, "symmetry": "A", "relative_intensity": null, "raman_active": true, "kinetic_energy": "O 63%, V 36%"}, {"frequency_cm-1": 442, "symmetry": "B2 (∥ b)", "relative_intensity": 20, "raman_active": true, "kinetic_energy": "O 50%, V 44%"}, {"frequency_cm-1": 522, "symmetry": "A", "relative_intensity": null, "raman_active": true, "kinetic_energy": "O 84%"}, {"frequency_cm-1": 535, "symmetry": "B2 (∥ b)", "relative_intensity": 5, "raman_active": true, "kinetic_energy": "O 79%, P 19%"}, {"frequency_cm-1": 538, "symmetry": "B3 (∥ a)", "relative_intensity": 4, "raman_active": true, "kinetic_energy": "O 77%, P 22%"}, {"frequency_cm-1": 538, "symmetry": "B1 (∥ c)", "relative_intensity": 15, "raman_active": true, "kinetic_energy": "O 87%"}, {"frequency_cm-1": 555, "symmetry": "A", "relative_intensity": null, "raman_active": true, "kinetic_energy": "O 61%, P 25%"}, {"frequency_cm-1": 558, "symmetry": "B3 (∥ a)", "relative_intensity": 2, "raman_active": true, "kinetic_energy": "O 80%"}, {"frequency_cm-1": 560, "symmetry": "B2 (∥ b)", "relative_intensity": 2, "raman_active": true, "kinetic_energy": "O 73%"}, {"frequency_cm-1": 561, "symmetry": "A", "relative_intensity": null, "raman_active": true, "kinetic_energy": "O 84%, P 16%"}, {"frequency_cm-1": 569, "symmetry": "B1 (∥ c)", "relative_intensity": 12, "raman_active": true, "kinetic_energy": "O 66%, P 20%"}, {"frequency_cm-1": 584, "symmetry": "B3 (∥ a)", "relative_intensity": 20, "raman_active": true, "kinetic_energy": "O 74%"}, {"frequency_cm-1": 595, "symmetry": "B1 (∥ c)", "relative_intensity": 0, "raman_active": true, "kinetic_energy": "O 85%"}, {"frequency_cm-1": 597, "symmetry": "B2 (∥ b)", "relative_intensity": 2, "raman_active": true, "kinetic_energy": "O 83%"}, {"frequency_cm-1": 645, "symmetry": "B2 (∥ b)", "relative_intensity": 4, "raman_active": true, "kinetic_energy": "O 72%, P 23%"}, {"frequency_cm-1": 648, "symmetry": "B1 (∥ c)", "relative_intensity": 29, "raman_active": true, "kinetic_energy": "O 71%, P 25%"}, {"frequency_cm-1": 660, "symmetry": "A", "relative_intensity": null, "raman_active": true, "kinetic_energy": "O 70%, P 25%"}, {"frequency_cm-1": 668, "symmetry": "B3 (∥ a)", "relative_intensity": 0, "raman_active": true, "kinetic_energy": "O 80%"}, {"frequency_cm-1": 961, "symmetry": "B2 (∥ b)", "relative_intensity": 7, "raman_active": true, "kinetic_energy": "O 95%", "motion": "stretches P–O"}, {"frequency_cm-1": 962, "symmetry": "B1 (∥ c)", "relative_intensity": 3, "raman_active": true, "kinetic_energy": "O 96%", "motion": "stretches P–O"}, {"frequency_cm-1": 964, "symmetry": "B3 (∥ a)", "relative_intensity": 5, "raman_active": true, "kinetic_energy": "O 94%", "motion": "stretches P–O"}, {"frequency_cm-1": 965, "symmetry": "A", "relative_intensity": null, "raman_active": true, "kinetic_energy": "O 95%", "motion": "stretches P–O"}, {"frequency_cm-1": 980, "symmetry": "A", "relative_intensity": null, "raman_active": true, "kinetic_energy": "O 61%, P 38%", "motion": "stretches P–O"}, {"frequency_cm-1": 983, "symmetry": "B3 (∥ a)", "relative_intensity": 39, "raman_active": true, "kinetic_energy": "O 62%, P 36%", "motion": "stretches P–O"}, {"frequency_cm-1": 989, "symmetry": "B1 (∥ c)", "relative_intensity": 0, "raman_active": true, "kinetic_energy": "O 62%, P 35%", "motion": "stretches P–O"}, {"frequency_cm-1": 990, "symmetry": "B2 (∥ b)", "relative_intensity": 19, "raman_active": true, "kinetic_energy": "O 61%, P 37%", "motion": "stretches P–O"}, {"frequency_cm-1": 1009, "symmetry": "B2 (∥ b)", "relative_intensity": 22, "raman_active": true, "kinetic_energy": "O 71%, V 19%", "motion": "stretches V–O"}, {"frequency_cm-1": 1015, "symmetry": "B1 (∥ c)", "relative_intensity": 30, "raman_active": true, "kinetic_energy": "O 72%, V 20%", "motion": "stretches V–O"}, {"frequency_cm-1": 1028, "symmetry": "B3 (∥ a)", "relative_intensity": 2, "raman_active": true, "kinetic_energy": "O 71%, V 21%", "motion": "stretches V–O"}, {"frequency_cm-1": 1033, "symmetry": "A", "relative_intensity": null, "raman_active": true, "kinetic_energy": "O 74%, V 24%", "motion": "stretches V–O"}, {"frequency_cm-1": 1035, "symmetry": "A", "relative_intensity": null, "raman_active": true, "kinetic_energy": "O 59%, P 41%", "motion": "stretches P–O"}, {"frequency_cm-1": 1042, "symmetry": "B3 (∥ a)", "relative_intensity": 33, "raman_active": true, "kinetic_energy": "O 62%, P 35%", "motion": "stretches P–O"}, {"frequency_cm-1": 1044, "symmetry": "B1 (∥ c)", "relative_intensity": 100, "raman_active": true, "kinetic_energy": "O 59%, P 40%", "motion": "stretches P–O"}, {"frequency_cm-1": 1071, "symmetry": "A", "relative_intensity": null, "raman_active": true, "kinetic_energy": "O 63%, P 37%", "motion": "stretches P–O"}, {"frequency_cm-1": 1083, "symmetry": "B2 (∥ b)", "relative_intensity": 96, "raman_active": true, "kinetic_energy": "O 62%, P 38%", "motion": "stretches P–O"}, {"frequency_cm-1": 1127, "symmetry": "B2 (∥ b)", "relative_intensity": 4, "raman_active": true, "kinetic_energy": "O 61%, P 34%", "motion": "stretches P–O"}, {"frequency_cm-1": 1137, "symmetry": "B3 (∥ a)", "relative_intensity": 1, "raman_active": true, "kinetic_energy": "O 62%, P 37%", "motion": "stretches P–O"}, {"frequency_cm-1": 1148, "symmetry": "B1 (∥ c)", "relative_intensity": 0, "raman_active": true, "kinetic_energy": "O 62%, P 36%", "motion": "stretches P–O"}]}, "structure": {"cell": {"a": 7.327, "b": 7.65, "c": 8.369}, "sites": [["K", "4a", 0.1163, 0.0366, 0.2399], ["V", "4a", 0.1165, 0.4452, 0.8842], ["P", "4a", 0.1226, 0.3122, 0.5956], ["O", "4a", 0.0305, 0.9119, 0.814], ["O", "4a", 0.0673, 0.1249, 0.5564], ["O", "4a", 0.0836, 0.3075, 0.0243], ["O", "4a", 0.1775, 0.402, 0.4388], ["O", "4a", 0.2233, 0.6773, 0.2226]], "relaxed_in": "r²SCAN+U (U = 1 eV on V)", "starting_structure": "a calculated one from the Materials Project"}, "ground_state": {"method": "r²SCAN+U", "program": "dft", "energy_above_hull_meV_per_atom": 26, "magnetic_order": "ferromagnetic", "kind_of_order_is_decided_in_this_method": false}, "notes_on_the_results": {"notes": ["The second strongest line, at 1083 cm⁻¹, is 96% as strong as the strongest, so a small error could make them change places.", "The Born charges, as means over directions and each element's atoms, are 1.26 for K, 2.98 for V, 3.53 for P and −1.56 for O. A line's dipole needn't follow from the mean Born charges, since their principal values run from 2.44 to 3.64 for V, from 2.10 to 4.32 for P and from −3.30 to −0.63 for O.", "The remaining notes are on the crystal's structure and ground state.", "The crystal lies 26 meV per atom above another structure of this formula, a measured one (COD 1001464) in space group Pna2_1.", "The magnetic order is undecided, since the lowest states are too close to rank with confidence.", "The gap depends on the order: in r²SCAN+U and on the same k-points, another state, with opposed spins and no net moment, has a gap that is 0.08 eV wider."]}, "run_times": {"this_property": ["r²SCAN+U finite-difference Γ-point phonons with their ground state (32 atoms, 36 k-points, spin-polarised): 12 min on 16 vCPUs (AMD EPYC).", "r²SCAN+U single point with Berry-phase polarisation, 49 runs (32 atoms, 4×4×4 k-mesh, spin-polarised): 29 to 77 s each on 16 vCPUs, summing to 34 min.", "HSE06 single point (32 atoms, 3×3×3 k-mesh, spin-polarised): 7.2 min on 16 vCPUs (AMD EPYC).", "HSE06 DFPT permittivity and Born charges with their ground state (32 atoms, 3×3×3 k-mesh, further k-points of its own for the field's response, spin-polarised): 10 min on 32 vCPUs (AMD EPYC).", "Together these used 20 vCPU-hours."]}}